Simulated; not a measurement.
{"formula": "La3CeO6", "space_group": "R-3", "property": "orbital make-up of the electronic states", "method": {"name": "r²SCAN+U (U = 1 eV on Ce), with Löwdin's projections of the states", "program": "dft", "known_error": "We haven't tested it with a U on an f shell, and without a U another choice of orbitals often changes a share by 10 to 60% of itself, and typically moves a centre by 0.1 eV, or by 0.3 for an early metal's d and 0.7 for a metal's p."}, "notes": ["The DFT code projects the states on free atoms' orbitals, made orthogonal by Löwdin's method, and our own script averages over energy, so counts and shares are approximate.", "A shell's centre is the mean energy of the middle 80% of its filled states, over all its element's atoms, and its marks are the means around their 10% and 90% points. Its count includes its share of the bonds, so a formally empty shell has one too.", "What a shell has below the lowest energy that is counted, as in the 2s bands of N, O and F, is left out, so its count can be short.", "Energies are from the valence-band top, and states are counted down to −12 eV. A shell may have gaps between its marks, so its centre is a mean and needn't be a level. Weight in a distant band can pull a mark far out, and the centre too.", "The U lowers the filled states of the shell that it acts on and raises the empty ones, so these figures depend on its size.", "The shares of the highest filled and the lowest empty state are means over any states that are degenerate with them. Those within 0.3 eV can differ, since a flatter band nearby can outweigh that state.", "The d shells of La and Ce are wide enough to take in part of the neighbours' states, so their weight in the filled states can be too high.", "The f shell of La is empty in the free atom, so its count is mixed in from other states, and its weight in the filled states depends much on the projection.", "r²SCAN puts the empty f levels of La too low, so their share of the lowest empty states can be too high.", "These states are calculated without spin–orbit coupling, which would split Ce 4f.", "The remaining notes are on the crystal's structure and ground state.", "In our tests on UO₂, CeO₂ and CeF₃, the gap in r²SCAN+U was about 1 to 3 eV too narrow (against the measured gaps in Chen and Kaltsoyannis, J. Phys. Chem. C 126, 11426, 2022; Lukens et al., Chemical Science, 2023; and Itoh et al., Journal of Luminescence, 2009).", "r²SCAN+U can choose the wrong magnetic order, or give one to a crystal that really has none."], "caution": "Some of these results are doubtful; see the notes after them.", "values": {"filled_shells": {"La 5d": {"electrons_per_atom": 1.2, "centre_eV": -4.81, "lower_mark_eV": -5.5, "upper_mark_eV": -3.9}, "La 4f": {"electrons_per_atom": 0.2, "centre_eV": -4.08, "lower_mark_eV": -5.1, "upper_mark_eV": -3.4}, "Ce 5d": {"electrons_per_atom": 1.2, "centre_eV": -4.91, "lower_mark_eV": -5.5, "upper_mark_eV": -4.1}, "Ce 4f": {"electrons_per_atom": 1.2, "centre_eV": -0.58, "lower_mark_eV": -3.9, "upper_mark_eV": 0.0}, "O 2p": {"electrons_per_atom": 4.8, "centre_eV": -4.37, "lower_mark_eV": -5.3, "upper_mark_eV": -3.5}}, "shares_within_0.3_eV_of_the_valence_band_top_percent": {"Ce 4f": 98, "La 5d": 1}, "shares_within_0.3_eV_of_the_conduction_band_bottom_percent": {"La 4f": 21, "Ce 5d": 10, "La 5d": 5, "O 2p": 4, "the rest": 59}, "shares_of_the_highest_filled_state_percent": {"Ce 4f": 98, "La 5d": 1}, "shares_of_the_lowest_empty_state_percent": {"La 4f": 18, "Ce 5d": 10, "La 5d": 4, "O 2p": 3, "the rest": 66}, "other_spins_edge_below_the_valence_band_top_eV": 3.26, "other_spins_edge_above_the_conduction_band_bottom_eV": 0.04, "top_and_bottom_have_opposite_spins": false}, "structure": {"cell": {"a": 10.258, "c": 12.032}, "sites": [["La", "18f", 0.0369, 0.2653, 0.2112], ["Ce", "3a", 0, 0, 0], ["Ce", "3b", 0, 0, 0.5], ["O", "18f", 0.0279, 0.1867, 0.8703], ["O", "18f", 0.0293, 0.2195, 0.4052]], "relaxed_in": "r²SCAN+U (U = 1 eV on Ce)", "starting_structure": "a calculated one from the Alexandria database"}, "ground_state": {"method": "r²SCAN+U", "program": "dft", "energy_above_hull_meV_per_atom": 17, "magnetic_order": "ferromagnetic", "kind_of_order_is_decided_in_this_method": false}, "notes_on_the_results": {"notes": ["The rest of the states lies in shells that aren't named, such as most elements' outer s, or in no orbital, as between the atoms. At the conduction-band bottom it is so large that the named shells are a poor description. Most metals' empty p shells aren't projected on, so their neighbours' counts and shares take in part of that weight.", "The remaining notes are on the crystal's structure and ground state.", "Another structure of this formula, one built by analogy in space group P1, lies 16 meV per atom below the crystal.", "The magnetic order is undecided, since the lowest states are too close to rank with confidence.", "The electrons with a U may settle in several states, and this is the lowest that a search found in this cell."]}, "run_times": {"this_property": ["r²SCAN+U single point with density of states (20 atoms, 4×4×4 k-mesh, 8×8×8 k-mesh for the density of states, spin-polarised): 1.8 min on 16 vCPUs (Intel Xeon)."]}}